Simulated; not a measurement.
{"material": "amorphous SiO₂", "defect": "As in place of Si", "method": "These results are calculated by density functional theory, in the hybrid HSE06 unless a key names another functional. The film is modelled by 6 periodic cells, with no surface, which were chosen from 12 for a low energy, a wide gap and few dangling bonds. First the learned potential PET-MAD-S 1.6 quenched them from the melt at about 80 K/ps, with springs to keep hot anions from pairing. r²SCAN then aged each by keeping whichever of over 100 local disturbances lowered it, and r²SCAN+rVV10 relaxed it to zero stress. Plain r²SCAN then relaxed its atoms once more. Each site is a random Si atom of a cell. The film only relaxes about the defect, and isn't melted or annealed with it, so an impurity that was there during growth may be bonded otherwise. Our plane-wave PAW DFT code relaxed each charge at fixed volume and spin, first in r²SCAN (500 eV) from distorted starts and from the neighbouring charges' structures, and then in HSE06 (450 eV) from the best of those, at the k-point (¼, ¼, ¼), with Γ too for the band edges. Spin–orbit coupling and zero-point motion are left out. Charged cells have Kumagai and Oba's correction, and vertical levels that of Gake et al., both in our own code, with the film's dielectric constants from perturbation theory in r²SCAN, at Γ in one to three of its cells.", "known_error": "In our tests, mostly on vacancies, H and main-group guests in oxides and nitrides, a site's thermodynamic level in HSE06 moved by 0.05 eV in VASP at the same structures (root mean square), by 0.2 in a cell four times as large, and by 0.2 with 60% more starts, which moved a mean of six sites by 0.1. Most hardly moved, and a few by 1 eV or more. Those starts moved HSE06's vertical levels by 0.4 eV, and formation energies in both HSE06 and r²SCAN by 0.2, apart from two sites in Si₃N₄. Where we compared them, HSE06's gaps of such cells lay from about 1.5 eV under measured ones (SiO₂ and AlN) to about 1 over (Nb₂O₅), so whether a level near an edge is in a real film's gap isn't settled.", "check_against_measurements": "In HSE06, eleven vertical levels in amorphous oxides were 0.9 eV from measured absorption, photoemission and detrapping energies (root mean square), which misses our bar of 0.6, though an absorption also has the attraction that these leave out. The error in a change was 1.2 eV, against 2.1 for predicting none. HSE06's thermodynamic levels in two silicate glasses failed against redox potentials in melts: under 80% of pairs were in order, and changes were worse than predicting none. A melt compensates each charge and these cells don't, and the errors follow the defect's charge, by about 1 eV for each unit.", "warnings": ["Some of these results are doubtful; see the notes after them."], "definitions": "A level is the Fermi level at which two relaxed charges are equal in energy, whatever barrier lies between them. A vertical level keeps the atoms of its first charge, and has no attraction between electron and hole. Each method's edges are its own highest filled and lowest empty levels of the same cell with nothing added. They can be tail states, and they and the film's own traps can lie on the miscoordinated atoms that a fast quench leaves. U is the level at which a charge gains an electron less that at which it loses one. It is given only at sites where every carrier is on or beside the defect, and the spin on the As changes in both steps with no bond between anions made or broken, so its mean needn't be the difference of the mean levels. A carrier counts as spread if under about half of it lies in a sphere of 15 atoms' volume. So small a cell can't hold a shallow, hydrogen-like state. A state with no unpaired electron is spin-restricted. Each method has its own state of each charge, which is the lowest that it found, except that one with a spread carrier has to be 0.7 eV lower to count, and one with a carrier trapped elsewhere 0.5 eV. Charges that weren't tried can be lower, as the film itself can trap further carriers. A bond is any contact within 0.45 Å of the covalent radii's sum that no third atom bridges at over 80°. Formation energies have the Fermi level at the method's own valence edge, and exchange atoms with black As and Si. They leave out what the glass itself gained, where undoing the defect shows a gain. If the As held all the change, its formal valence would be the charge plus 4. An atom's spin or share is that in its Voronoi cell.", "charges_tried": ["+1", "0", "−1"], "site": "6 of 6", "place_angstrom": [3.64, 1.73, 3.36], "bonds_of_the_Si_that_was_there_in_r2scan": "O at 1.59, O at 1.60, O at 1.60, O at 1.62 Å", "the_host_cells_atoms_by_number_of_bonds_in_r2scan": {"O": {"2": 72}, "Si": {"4": 36}}, "structure_before_relaxing_made_from_the_r2scan_host": {"lattice_angstrom": [[11.895, -0.315, -0.535], [-0.315, 11.763, -0.245], [-0.535, -0.245, 11.568]], "positions_angstrom": {"O1": [7.01, 2.31, 7.44], "O2": [3.79, 7.68, 5.48], "O3": [6.27, 6.72, 5.61], "O4": [5.13, 6.77, 0.76], "O5": [3.93, 9.84, 2.13], "O6": [6.2, 2.15, 0.77], "O7": [4.77, 0.91, 2.58], "O8": [8.99, 0.63, 6.83], "O9": [10.83, 5.07, 5.82], "O10": [11.4, 1.51, 8.77], "O11": [4.18, 3.23, 3.4], "O12": [0.66, 2.2, 5.0], "O13": [10.05, 10.08, 6.47], "O14": [0.04, 6.63, 8.41], "O15": [2.13, 10.5, 0.28], "O16": [8.41, 5.44, 6.81], "O17": [2.08, 1.24, 6.97], "O18": [3.14, 10.77, 6.29], "O19": [2.69, 3.73, 0.5], "O20": [10.22, 3.77, 8.01], "O21": [8.09, 3.7, -0.16], "O22": [11.34, 9.87, 0.41], "O23": [8.19, 1.07, -0.55], "O24": [7.39, 6.51, 1.95], "O25": [7.14, 1.1, 5.07], "O26": [2.71, 5.65, 10.67], "O27": [1.07, 5.8, 0.58], "O28": [11.13, 7.71, 5.82], "O29": [10.66, 0.18, 4.89], "O30": [2.34, 1.82, 2.39], "O31": [4.39, 5.68, 4.0], "O32": [10.57, 6.44, 10.13], "O33": [2.72, 7.92, 7.86], "O34": [10.15, 0.17, 10.63], "O35": [3.76, 1.35, 0.21], "O36": [8.92, 3.07, 5.81], "O37": [5.31, 3.92, 5.64], "O38": [3.78, 5.61, 7.1], "O39": [8.96, 4.37, 2.26], "O40": [5.44, 11.28, 0.52], "O41": [9.53, -0.34, 1.28], "O42": [0.64, 4.11, 9.96], "O43": [2.88, 8.02, 0.55], "O44": [6.59, 4.36, 3.34], "O45": [10.07, 8.13, 8.19], "O46": [5.7, 10.63, 5.77], "O47": [10.46, 4.79, 0.2], "O48": [4.04, 7.93, 10.1], "O49": [5.84, 2.22, 9.77], "O50": [2.49, 10.02, 9.41], "O51": [0.55, 3.34, 7.46], "O52": [8.44, 6.0, 4.28], "O53": [2.68, 3.6, 5.96], "O54": [6.37, 9.0, 1.28], "O55": [4.45, 3.1, 7.88], "O56": [3.46, 1.0, 4.77], "O57": [0.42, 8.62, 10.13], "O58": [10.0, 2.28, 0.91], "O59": [5.52, 7.82, 3.32], "O60": [1.1, 1.72, 0.12], "O61": [11.25, 7.17, 1.14], "O62": [8.12, 10.59, 4.76], "O63": [6.15, 10.86, 3.13], "O64": [8.51, 7.96, 6.07], "O65": [1.36, 9.08, 2.39], "O66": [5.13, 0.51, 7.88], "O67": [4.7, 9.65, 8.07], "O68": [0.16, 11.23, 9.79], "O69": [-0.16, 0.5, 3.05], "O70": [0.94, 11.39, 4.85], "O71": [10.65, 9.41, 2.6], "O72": [1.41, 6.48, 6.14], "Si73": [6.69, 2.12, 11.11], "Si74": [2.58, 0.16, 5.86], "Si75": [11.22, 7.31, 8.96], "Si76": [-0.22, 8.99, 2.05], "Si77": [2.59, 9.38, 1.37], "Si78": [11.45, 6.03, 0.0], "Si79": [4.05, 4.07, 6.67], "Si80": [5.48, 10.26, 1.8], "Si81": [9.93, 8.48, 6.62], "Si82": [5.12, 0.99, 1.01], "Si83": [1.14, 10.05, 10.3], "Si84": [6.65, 11.24, 4.6], "Si85": [9.39, 3.79, 0.82], "Si86": [8.01, 1.81, 6.27], "Si87": [10.57, 10.74, 1.59], "Si88": [7.88, 6.53, 5.71], "Si89": [9.61, 0.86, 0.18], "Si90": [4.62, 10.83, 6.95], "Si91": [1.51, 4.69, 11.2], "Si92": [9.32, 11.23, 5.64], "Si93": [5.01, 7.03, 4.63], "Si94": [6.11, 7.49, 1.82], "Si95": [2.91, 6.91, 6.63], "Si96": [7.85, 5.31, 2.94], "Si97": [2.47, 2.16, 0.8], "Si98": [-0.25, 3.35, 8.85], "Si99": [0.13, 0.71, 4.62], "Si100": [1.46, 2.62, 6.36], "Si101": [9.59, 4.33, 6.61], "Si102": [5.17, 4.27, 4.07], "Si103": [5.61, 2.02, 8.21], "Si104": [-0.3, 0.79, 10.53], "Si105": [3.52, 8.88, 8.88], "Si106": [3.45, 6.96, 11.27], "Si107": [-0.07, 6.61, 6.78], "As108": [3.64, 1.73, 3.36]}}, "gap_in_hse06_ev": 7.48, "gap_in_r2scan_ev": 6.37, "levels": [{"charges": "+1/0", "above_valence_edge_in_hse06_ev": 3.59, "below_conduction_edge_in_hse06_ev": 3.89, "above_valence_edge_in_r2scan_ev": 2.58}, {"charges": "0/−1", "above_valence_edge_in_hse06_ev": 3.95, "below_conduction_edge_in_hse06_ev": 3.54, "above_valence_edge_in_r2scan_ev": 3.09}], "vertical_levels": [{"from_charge": "+1", "to_charge": "0", "above_valence_edge_in_hse06_ev": 6.53, "below_conduction_edge_in_hse06_ev": 0.95}, {"from_charge": "0", "to_charge": "+1", "above_valence_edge_in_hse06_ev": 1.07, "below_conduction_edge_in_hse06_ev": 6.41}, {"from_charge": "0", "to_charge": "−1", "above_valence_edge_in_hse06_ev": 5.77, "below_conduction_edge_in_hse06_ev": 1.71}, {"from_charge": "−1", "to_charge": "0", "above_valence_edge_in_hse06_ev": 2.43, "below_conduction_edge_in_hse06_ev": 5.06}], "u_by_charge_in_hse06_ev": {"0": 0.36}, "states_in_hse06": [{"charge": "+1", "unpaired_electrons": 0, "lowest_of_the_charges_tried_at_fermi_levels": "below 3.59 eV", "formation_energy_in_r2scan_ev": 4.05, "correction_included_in_hse06_ev": 0.49, "bonds_of_the_added_As": "O at 1.66, O at 1.66, O at 1.66, O at 1.68 Å", "unpaired_electrons_tried_in_either_method": [0], "starts": {"HSE06": 1, "r²SCAN": 8}, "largest_force_ev_per_angstrom": 0.014, "relaxed_positions_of_atoms_that_moved_over_0.15_angstrom": {"O7": [4.92, 1.07, 2.62], "O11": [4.0, 3.41, 3.31], "O29": [10.75, 0.13, 5.0]}}, {"charge": "0", "unpaired_electrons": 1, "carriers": "on or beside the defect", "lowest_of_the_charges_tried_at_fermi_levels": "above 3.59 eV and below 3.95 eV", "formation_energy_in_r2scan_ev": 6.62, "bonds_of_the_added_As": "O at 1.72, O at 1.74, O at 1.82, O at 1.83 Å", "atoms_with_most_spin": [{"atom": "As108", "spin": 0.41}, {"atom": "O56", "spin": 0.23, "from_the_added_atom_angstrom": 1.8, "bonds": "Si at 1.63, As at 1.82 Å"}, {"atom": "O11", "spin": 0.21, "from_the_added_atom_angstrom": 1.8, "bonds": "Si at 1.60, As at 1.83 Å"}], "unpaired_electrons_tried_in_either_method": [1], "starts": {"HSE06": 1, "r²SCAN": 16}, "largest_force_ev_per_angstrom": 0.016, "relaxed_positions_of_atoms_that_moved_over_0.15_angstrom": {"O7": [4.81, 1.07, 2.71], "O11": [4.2, 3.48, 2.89], "O18": [3.04, 10.66, 6.48], "O24": [7.51, 6.68, 1.93], "O29": [10.5, 0.18, 4.82], "O33": [2.83, 7.83, 7.92], "O37": [5.18, 3.81, 5.36], "O38": [3.81, 5.56, 6.95], "O40": [5.4, 11.39, 0.64], "O44": [6.59, 4.55, 3.22], "O55": [4.5, 3.11, 7.73], "O56": [3.37, 0.44, 4.63], "O62": [8.02, 10.54, 4.87], "O70": [0.74, 11.26, 5.08], "Si74": [2.48, -0.02, 5.91], "Si79": [4.05, 4.03, 6.5], "Si82": [5.12, 1.11, 1.12], "Si102": [5.12, 4.39, 3.83], "As108": [3.57, 1.91, 3.56]}}, {"charge": "−1", "unpaired_electrons": 0, "carriers": "on or beside the defect", "lowest_of_the_charges_tried_at_fermi_levels": "above 3.95 eV", "formation_energy_in_r2scan_ev": 9.71, "correction_included_in_hse06_ev": 0.33, "bonds_of_the_added_As": "O at 1.77, O at 1.78, O at 1.95, O at 2.01 Å", "unpaired_electrons_tried_in_either_method": [0, 2], "starts": {"HSE06": 1, "r²SCAN": 28}, "largest_force_ev_per_angstrom": 0.025, "relaxed_positions_of_atoms_that_moved_over_0.15_angstrom": {"O7": [4.8, 1.02, 2.76], "O11": [4.3, 3.46, 2.74], "O17": [2.33, 1.21, 6.76], "O18": [3.0, 10.63, 6.51], "O24": [7.54, 6.71, 1.89], "O27": [1.05, 5.88, 0.41], "O29": [10.41, 0.2, 4.79], "O31": [4.35, 5.8, 3.92], "O33": [2.85, 7.85, 7.9], "O35": [3.78, 1.46, 0.34], "O37": [5.14, 3.84, 5.3], "O38": [3.86, 5.6, 6.94], "O40": [5.39, 11.41, 0.64], "O42": [0.76, 4.13, 9.84], "O44": [6.62, 4.62, 3.25], "O46": [5.54, 10.68, 5.8], "O51": [0.55, 3.1, 7.45], "O53": [2.55, 3.69, 5.94], "O55": [4.51, 3.15, 7.7], "O56": [3.13, 0.08, 4.4], "O59": [5.66, 7.87, 3.35], "O62": [7.97, 10.52, 4.92], "O69": [-0.13, 0.33, 3.14], "O70": [0.58, 11.23, 5.27], "Si74": [2.45, -0.13, 5.81], "Si79": [4.04, 4.07, 6.46], "Si82": [5.11, 1.14, 1.19], "Si96": [7.92, 5.46, 2.87], "Si99": [0.01, 0.58, 4.73], "Si102": [5.09, 4.37, 3.73], "As108": [3.56, 1.85, 3.7]}}], "notes_on_the_results": {"warnings": ["HSE06 often shares a hole between two O in silica, as at five of our six sites of Al there, where spin resonance finds it on one."]}}